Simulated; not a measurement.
{"material": "amorphous SiO₂/largely crystalline HfO₂ with an oxide layer of 50% B and 50% Sr", "family": "dipole layers between amorphous silica and largely crystalline hafnia", "design": {"dopant": "B", "codopant": "Sr", "share": 50}, "added_cations_1e14_per_cm2": {"B": 3.63, "Sr": 3.63}, "method": "Learned potentials made this structure. NEP89 quenched the two films, and PET-MAD relaxed them, and then, with every mass set to 25 u, melted the middle of the stack at 5000 K, held it at 3200 K for 4.5 ps, cooled it to 1400 K in 9 ps and then to 100 K, and relaxed it. r²SCAN at 500 eV (PAW, Γ point, dipole correction) then relaxed it for up to 12 steps, towards 0.12 eV/Å. Atoms tagged 0 stayed where the potentials put them, and those tagged 2 moved as one body. The undoped stacks' and crystalline oxides' values were calculated beforehand in the DFT code, with the same PAW files. A threshold shift is the vacuum step of a blank, which is the same stack with a layer of HfO₂, less this stack's.", "check_against_measurements": "This method missed its check: for six elements, differences between mean shifts were 0.32 V off, where 0.25 was allowed and predicting no change gives 0.44. That supports a large change's direction, and not its size. The other quantities are unchecked. No measured shift was compared for B. Measured with Sr alone, in other stacks: the most negative of five caps of unknown dose (Kirsch et al., Applied Physics Letters, 2008), whose shifts were 0.25 to 0.6 V in size (Sivasubramani et al., VLSI Symposium 2007).", "limits": "There is no silicon channel, gate metal or fixed charge, and the layer was put at the interface by hand. The potentials have no explicit long-range electrostatics. PET-MAD's energies favour large dipoles more than r²SCAN's do, so it probably exaggerates differences between layers. The slab's free faces can set its gap. The melt's height is fixed by an assumed volume for each oxide, which the added thickness mostly repeats.", "note": "This is one small glass. Its step scatters from glass to glass by 0.6 to 1.2 V, depending on the layer, so only the mean of many is a prediction. A state's shares are as the DFT code divides it among the atoms, and another division would give other shares.", "zero_of_the_shifts": "The blank only adds HfO₂ to HfO₂, which should shift nothing, yet its vacuum step lies 0.26 ± 0.05 V from that of the stack with no layer, for an unknown cause. So the zero of these shifts is unsure by about that much, and those from the blank were mostly more negative than the measured ones.", "threshold_shift_of_all_cells_V": {"mean": -0.779, "standard_error": 0.09, "cells": 127, "mean_from_the_stack_with_no_layer": -0.516}, "r2SCAN": {"vacuum_step_hafnia_less_silica_eV": 0.617, "slab_gap_eV": 3.526, "highest_filled_state_shares": {"Si": 0.0, "O": 0.95, "Hf": 0.05, "B": 0.0, "Sr": 0.0}, "lowest_empty_state_shares": {"Si": 0.26, "O": 0.69, "Hf": 0.01, "B": 0.0, "Sr": 0.04}, "threshold_shift_V": -2.143, "largest_force_left_eV_per_angstrom": 0.189, "dopants": {"B": {"effective_coordination_number": 3.21, "oxygen_bond_angstrom": 1.397, "share_of_its_oxygens_on_Si": 0.5, "share_of_its_oxygens_on_Hf": 0.33}, "Sr": {"effective_coordination_number": 4.98, "oxygen_bond_angstrom": 2.527, "share_of_its_oxygens_on_Si": 0.56, "share_of_its_oxygens_on_Hf": 0.33}}, "Si_O_Si_bridges": 42, "oxygens_on_one_Si": 12, "O_O_bonds": 0}, "structure_from_the_learned_potentials": {"cell_angstrom": [10.5, 10.5, 29.0], "elements": "Si Si O O Si O Si O Si Si O O O O O O Si O O Si O O Si O O O O O Si O O O O Si O O Si Si O O Si O Si Si O O Si Si O O O O O O Si O O O O O O O Si O O Si O Si Si O O Si O O O Hf Hf O Hf Hf O Hf Hf O O O O O O Hf O O O O O O O O O Hf Hf O O O Hf Hf O O O Hf O O O O Hf O Hf O O Hf Hf O Hf Hf Hf Hf O O O O O Hf O Hf O O O O O Hf O O O Hf O B O B O Sr O B O O O O Sr O O Sr B Sr", "tags": "101011110001111000100001101100000001100111100011101010011100011000010001112212221112122122111221222121121112122221211122121121211122221121211122111111111111111111", "positions_angstrom": [[0.84, 2.708, 12.12], [3.743, 7.962, 6.199], [8.69, 1.54, 17.873], [6.683, 7.696, 8.094], [0.403, 5.484, 13.711], [1.277, 7.87, 9.508], [8.916, 6.872, 11.783], [2.73, 5.638, 9.274], [7.82, 4.75, 7.252], [2.595, 2.684, 7.528], [5.491, 1.182, 6.365], [6.374, 7.339, 17.943], [5.7, 4.504, 12.374], [7.881, 0.341, 12.202], [7.928, 5.618, 12.047], [7.615, 5.301, 8.77], [2.109, 6.927, 8.508], [10.08, 1.79, 8.365], [6.059, 6.549, 10.559], [6.416, 6.373, 8.978], [4.412, 10.348, 8.327], [3.906, 3.559, 7.847], [4.159, 0.345, 6.791], [10.21, 6.68, 12.715], [5.834, 6.941, 13.214], [9.396, 4.462, 7.088], [5.742, 9.292, 12.789], [6.261, 9.839, 10.329], [6.806, 7.455, 6.482], [1.114, 6.364, 7.376], [6.284, 1.548, 8.862], [2.072, 2.208, 8.964], [2.573, 7.153, 5.347], [4.028, 4.717, 8.968], [5.128, 5.672, 8.315], [0.117, 2.882, 10.617], [10.18, 8.152, 9.609], [6.64, 1.864, 7.296], [7.368, 5.939, 6.226], [2.456, 2.567, 11.934], [0.677, 10.291, 11.479], [0.292, 3.967, 12.946], [7.554, 7.81, 16.988], [9.496, 8.738, 6.554], [3.752, 9.564, 5.899], [1.523, 3.654, 6.855], [7.012, 9.581, 11.798], [0.67, 1.817, 9.516], [4.271, 3.842, 10.336], [0.493, 5.216, 5.159], [0.188, 1.193, 12.409], [6.892, 3.44, 7.019], [1.851, 5.832, 14.15], [9.544, 8.254, 8.115], [1.056, 6.641, 5.784], [9.377, 6.9, 10.238], [10.01, 9.338, 10.744], [1.201, 0.434, 10.123], [3.296, 7.754, 7.763], [2.926, 1.389, 6.638], [8.011, 1.134, 6.899], [8.01, 8.238, 12.054], [4.0, 2.586, 11.334], [10.473, 7.84, 5.602], [5.292, 7.533, 5.866], [9.605, 1.288, 6.871], [10.063, 10.273, 6.489], [5.307, 0.411, 9.558], [0.107, 3.94, 6.151], [7.954, 8.522, 6.012], [10.096, 2.412, 5.762], [6.308, 5.928, 12.079], [2.693, 5.216, 19.486], [6.125, 0.867, 17.976], [1.809, 3.933, 22.024], [8.529, 0.432, 23.406], [4.041, 3.889, 19.701], [4.527, 7.437, 21.831], [3.282, 0.434, 23.416], [5.943, 2.183, 22.305], [5.506, 5.467, 20.1], [7.616, 0.113, 16.764], [10.251, 2.067, 16.493], [9.78, 3.936, 21.82], [7.04, 8.884, 15.865], [9.778, 0.435, 21.824], [4.578, 2.187, 23.782], [1.27, 9.156, 20.158], [4.528, 0.438, 21.828], [0.696, 5.684, 22.306], [8.294, 6.49, 16.401], [6.72, 3.602, 17.117], [8.544, 4.121, 19.374], [9.777, 7.435, 21.821], [1.808, 7.436, 22.026], [3.577, 7.585, 18.701], [9.826, 2.186, 23.78], [7.386, 9.185, 23.83], [7.386, 5.68, 23.835], [4.9, 0.6, 19.6], [5.943, 9.184, 22.308], [4.983, 3.719, 14.609], [4.26, 8.351, 14.334], [2.135, 2.184, 23.841], [5.275, 7.372, 19.544], [7.355, 2.785, 18.696], [1.471, 1.73, 15.582], [2.136, 9.184, 23.84], [7.118, 3.101, 13.653], [3.28, 7.434, 23.418], [7.058, 0.434, 22.014], [4.528, 3.941, 21.83], [1.808, 0.434, 22.028], [0.793, 0.428, 17.887], [0.695, 2.184, 22.309], [5.899, 2.345, 20.126], [1.8, 7.16, 19.554], [0.932, 7.42, 17.837], [9.827, 9.18, 23.78], [8.532, 7.43, 23.407], [5.195, 2.656, 16.233], [7.385, 2.181, 23.829], [1.711, 0.593, 19.722], [0.081, 9.028, 17.054], [0.694, 9.183, 22.309], [2.586, 0.481, 16.604], [7.058, 3.934, 22.015], [0.284, 3.554, 17.659], [1.836, 9.317, 15.935], [9.516, 0.034, 15.918], [7.055, 7.432, 22.022], [3.28, 3.934, 23.417], [9.827, 5.681, 23.777], [8.531, 3.931, 23.405], [0.422, 5.822, 20.221], [3.274, 1.935, 20.078], [4.578, 5.685, 23.792], [9.799, 5.447, 14.927], [2.135, 5.684, 23.837], [10.446, 4.013, 19.54], [0.583, 2.186, 20.194], [3.321, 0.012, 18.489], [4.58, 9.186, 23.786], [5.941, 5.682, 22.313], [4.231, 0.936, 15.65], [7.732, 2.43, 14.694], [10.036, 7.783, 15.47], [5.265, 8.161, 13.512], [1.521, 9.533, 12.545], [3.638, 0.036, 13.432], [4.105, 3.202, 17.787], [9.401, 6.558, 15.604], [9.033, 2.599, 14.977], [5.686, 9.292, 20.15], [4.266, 1.145, 10.571], [6.957, 1.496, 15.39], [7.989, 2.659, 11.527], [8.605, 8.848, 17.788], [4.998, 2.35, 12.593], [9.646, 9.505, 13.797], [5.647, 3.463, 13.404], [2.91, 7.036, 15.828]]}, "structure_after_r2SCAN": {"cell_angstrom": [10.5, 10.5, 29.0], "elements": "Si Si O O Si O Si O Si Si O O O O O O Si O O Si O O Si O O O O O Si O O O O Si O O Si Si O O Si O Si Si O O Si Si O O O O O O Si O O O O O O O Si O O Si O Si Si O O Si O O O Hf Hf O Hf Hf O Hf Hf O O O O O O Hf O O O O O O O O O Hf Hf O O O Hf Hf O O O Hf O O O O Hf O Hf O O Hf Hf O Hf Hf Hf Hf O O O O O Hf O Hf O O O O O Hf O O O Hf O B O B O Sr O B O O O O Sr O O Sr B Sr", "tags": "101011110001111000100001101100000001100111100011101010011100011000010001112212221112122122111221222121121112122221211122121121211122221121211122111111111111111111", "positions_angstrom": [[0.772, 2.783, 12.056], [3.743, 7.962, 6.199], [7.859, 0.999, 17.935], [6.683, 7.696, 8.094], [0.017, 5.413, 13.837], [1.229, 7.828, 9.522], [8.744, 6.861, 11.817], [2.729, 5.639, 9.267], [7.82, 4.75, 7.252], [2.595, 2.684, 7.528], [5.491, 1.182, 6.365], [5.623, 6.69, 18.003], [5.393, 4.58, 12.618], [7.841, 0.341, 12.394], [7.763, 5.584, 12.089], [7.615, 5.301, 8.77], [2.109, 6.927, 8.508], [10.08, 1.79, 8.365], [5.987, 6.484, 10.561], [6.416, 6.373, 8.978], [4.412, 10.348, 8.327], [3.906, 3.559, 7.847], [4.159, 0.345, 6.791], [10.018, 6.645, 12.792], [5.752, 7.011, 13.193], [9.396, 4.462, 7.088], [5.646, 9.346, 12.881], [6.216, 9.895, 10.423], [6.806, 7.455, 6.482], [1.114, 6.364, 7.376], [6.284, 1.548, 8.862], [2.072, 2.208, 8.964], [2.573, 7.153, 5.347], [4.028, 4.717, 8.968], [5.128, 5.672, 8.315], [0.128, 3.006, 10.555], [10.131, 8.141, 9.634], [6.64, 1.864, 7.296], [7.368, 5.939, 6.226], [2.372, 2.65, 11.884], [0.5, 10.364, 11.493], [0.091, 3.934, 12.96], [6.747, 7.276, 17.037], [9.496, 8.738, 6.554], [3.752, 9.564, 5.899], [1.523, 3.654, 6.855], [6.949, 9.63, 11.916], [0.651, 1.875, 9.518], [4.276, 3.861, 10.335], [0.493, 5.216, 5.159], [0.062, 1.3, 12.367], [6.892, 3.44, 7.019], [1.367, 5.737, 14.524], [9.544, 8.254, 8.115], [1.056, 6.641, 5.784], [9.296, 6.917, 10.293], [9.919, 9.372, 10.703], [1.13, 0.498, 10.176], [3.296, 7.754, 7.763], [2.926, 1.389, 6.638], [8.011, 1.134, 6.899], [7.912, 8.253, 12.076], [3.928, 2.606, 11.303], [10.473, 7.84, 5.602], [5.292, 7.533, 5.866], [9.605, 1.288, 6.871], [10.063, 10.273, 6.489], [5.301, 0.442, 9.572], [0.107, 3.94, 6.151], [7.954, 8.522, 6.012], [10.096, 2.412, 5.762], [6.13, 5.889, 12.127], [1.991, 4.777, 19.693], [5.345, 0.317, 18.032], [0.993, 3.365, 22.066], [7.712, -0.136, 23.448], [3.257, 3.375, 19.79], [3.711, 6.87, 21.872], [2.466, -0.134, 23.457], [5.127, 1.616, 22.347], [4.751, 4.893, 20.15], [6.793, -0.376, 16.733], [9.478, 1.538, 16.674], [8.963, 3.368, 21.861], [6.058, 8.378, 16.046], [8.962, -0.133, 21.865], [3.762, 1.62, 23.824], [0.491, 8.619, 20.177], [3.712, -0.13, 21.869], [-0.121, 5.116, 22.347], [7.522, 6.056, 16.267], [5.981, 3.115, 17.126], [7.67, 3.551, 19.454], [8.961, 6.867, 21.862], [0.992, 6.868, 22.067], [2.803, 7.068, 18.674], [9.01, 1.619, 23.821], [6.57, 8.617, 23.871], [6.569, 5.112, 23.876], [4.116, 0.026, 19.63], [5.127, 8.616, 22.349], [4.215, 3.589, 14.631], [3.913, 8.279, 14.09], [1.319, 1.616, 23.883], [4.465, 6.788, 19.593], [6.501, 2.234, 18.733], [0.594, 1.179, 15.58], [1.32, 8.617, 23.882], [6.504, 3.121, 14.116], [2.464, 6.866, 23.459], [6.241, -0.134, 22.056], [3.712, 3.374, 21.872], [0.992, -0.134, 22.069], [0.02, -0.053, 17.912], [-0.121, 1.616, 22.351], [5.072, 1.789, 20.167], [1.012, 6.626, 19.604], [0.095, 6.916, 17.917], [9.011, 8.612, 23.822], [7.716, 6.863, 23.448], [4.376, 2.417, 16.218], [6.568, 1.614, 23.87], [0.933, 0.065, 19.776], [-0.714, 8.517, 17.175], [-0.122, 8.616, 22.35], [1.812, 0.031, 16.601], [6.242, 3.366, 22.057], [-0.491, 3.04, 17.786], [1.074, 8.852, 15.95], [8.702, -0.452, 15.986], [6.238, 6.864, 22.064], [2.464, 3.366, 23.458], [9.01, 5.114, 23.818], [7.715, 3.364, 23.446], [-0.37, 5.263, 20.232], [2.485, 1.392, 20.08], [3.761, 5.117, 23.833], [9.169, 5.176, 14.763], [1.318, 5.117, 23.878], [9.562, 3.458, 19.666], [-0.226, 1.618, 20.233], [2.539, -0.499, 18.47], [3.763, 8.619, 23.828], [5.124, 5.114, 22.355], [3.428, 0.672, 15.671], [6.974, 2.138, 14.96], [9.27, 7.439, 15.491], [5.068, 8.172, 13.458], [1.353, 9.601, 12.556], [3.509, 0.053, 13.346], [3.334, 2.847, 17.814], [8.66, 6.211, 15.522], [8.326, 2.14, 15.104], [4.864, 8.709, 20.174], [4.212, 1.178, 10.538], [6.147, 1.119, 15.419], [8.24, 2.743, 12.569], [7.812, 8.301, 17.808], [4.796, 2.345, 12.63], [9.775, 9.307, 13.99], [5.17, 3.462, 13.579], [2.783, 6.941, 15.884]]}, "run_times": ["melt and quench of 2 cells with the learned potential PET-MAD, 64 runs (162 atoms): 2,868 to 6,389 s each on 4 vCPUs (AMD EPYC).", "r²SCAN relaxation, 128 runs (162 atoms): 114 to 1,656 s each on 16 vCPUs (AMD EPYC, Intel Xeon).", "HSE06 single point, 4 runs (162 atoms): 556 to 766 s each on 16 vCPUs (AMD EPYC, Intel Xeon)."]}